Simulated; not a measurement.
{"formula": "LaMgCu2Ge2", "space_group": "P-3m1", "property": "optical response and colour of a metal", "method": {"name": "r²SCAN", "program": "dft", "known_error": "In our tests on 21 metals, its reflectance near 633 nm missed the measured one by 4 percentage points in the median, but by 19 to 28 in copper, TiN and AuAl₂, and in an earlier test by 38 in VN."}, "notes": ["The spectrum is that of independent particles, without local fields or spin–orbit coupling. The free electrons' damping isn't calculated, but taken as 0.1 eV. The transitions between bands are smeared by 0.1 eV, and their lifetimes, which would smooth peaks and dips, are left out.", "A reflectance is a flat surface's at normal incidence, and the colour is that of its mirror reflection in daylight. They and ε are means over polarisations. The film is free-standing and has that mean ε, and the sunlight is AM1.5G. The sphere is far smaller than the wavelength, and a value for a range is a mean over photon energy.", "r²SCAN puts the filled d bands of Cu too high, so any transitions from them begin too low, in a true metal by some tenths of an eV. r²SCAN misplaces the f levels of La, so the transitions from or to them are unreliable.", "The lowest plasmon is taken as the first energy at which ε₁ rises through zero with an ε₂ under 2, or under 5 if that zero is sharp. The strongest peak of energy loss can lie far higher. Over 8 eV ε₁ often grazes zero, so the plasmon can be many eV wide, and another zero could have counted. Its energy hasn't been tested against measurement."], "values": {"unscreened_plasma_energy_of_free_electrons_eV": 4.44, "least_unscreened_plasma_energy_over_polarisations_eV": 4.35, "polarisation_of_plasmon_and_onset": "none, as they are those of the mean ε", "lowest_plasmon_eV": 14.38, "interband_onset_eV": null, "reflectance_percent": {"450 nm": 45, "550 nm": 44, "633 nm": 46, "650 nm": 47}, "permittivity_at_633_nm": {"ε1": 3.8, "ε2": 15}, "interband_ε2": {"0.5 eV": 44, "0.75 eV": 18, "1 eV": 16, "1.25 eV": 15, "1.5 eV": 15, "2 eV": 15, "3 eV": 14, "5 eV": 10}, "colour_CIELAB": {"L*": 73, "a*": 2, "b*": 0, "C*": 2}, "sunlight_absorbed_by_an_opaque_piece_percent": 49, "daylight_through_a_10_nm_film_percent": 30, "width_of_hyperbolic_range_eV": 0.0, "absorption_of_a_small_sphere_in_water_um2_per_um3": {"400 to 700 nm": 15, "700 to 1350 nm": 8.0}, "mean_interband_ε2_from_800_to_2500_nm": 19}, "structure": {"cell": {"a": 4.218, "c": 7.192}, "sites": [["La", "1a", 0, 0, 0], ["Mg", "1b", 0, 0, 0.5], ["Cu", "2d", "1/3", "2/3", 0.3301], ["Ge", "2d", "1/3", "2/3", 0.7236]], "relaxed_in": "r²SCAN", "starting_structure": "a calculated one from the Alexandria database"}, "ground_state": {"method": "r²SCAN", "program": "dft", "energy_above_hull_meV_per_atom": 12, "magnetic_order": "none"}, "notes_on_the_results": {"notes": ["The free electrons' plasma energy is 4.44 eV (4.4 across c and 4.6 along c). The mean ε₁ first rises through zero at 1.23 eV, but with an ε₂ of 16 that is too damped to count as a plasmon. The lowest zero that is sharp, or has little loss, is the plasmon at 14.38 eV.", "The mean ε₂ of the transitions between bands is already over 1 at 0.3 eV, the lowest energy that is looked at, so no onset is given. A clear window, in which it stays under 1 just above the plasmon, is looked for only where the plasmon lies under 5 eV.", "At 633 nm, by axis, ε is 5.9 + 16i across c and −0.32 + 13i along c.", "The absorption of a small sphere of it in water has no strong, clear peak between 0.5 and 5 eV, but rises to 54 μm² per μm³ by 5 eV. The sphere's plasmon needs ε₁ near −3.5 and a small ε₂.", "From 3.83 eV to 4.30 eV, ε₁ is negative for one polarisation and positive for another, and that is the widest of several such stretches. But to count as hyperbolic it has to be larger in size than ε₂ in both, and no such range is 0.05 eV wide. Within that stretch it comes nearest at 3.96 eV, where ε is −2.0 + 13i across c and 2.3 + 15i along c."]}, "run_times": {"this_property": ["r²SCAN single point with independent-particle optics (6 atoms, 600 k-points, 89 bands, k·p interpolation between the k-points): 50 s on 4 vCPUs (AMD EPYC)."]}}